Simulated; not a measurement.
{"formula": "LaRuGeN", "space_group": "P4/nmm", "property": "Mössbauer parameters", "of": {"nucleus": "99Ru"}, "method": {"name": "r²SCAN", "program": "dft", "known_error": "In our tests its isomer shifts missed 11 measured ones by 0.06 mm/s on average, of a range of 1.9."}, "notes": ["The parameters are for atoms at rest. Velocities are for the γ ray of 89.4 keV. The coupling is eQVzz, for the excited level's tabulated quadrupole moment Q of +231 mb (Stone, IAEA, INDC(NDS)-0833, 2021).", "The isomer shift is against Ru metal, from the density at the nucleus by a straight line that is fitted to the measured shifts of 11 sites. Four of those are complex ions, which we calculated in salts of our own choice. We haven't compared this nucleus's calculated couplings with measured ones."], "structure": {"origin_choice": 2, "cell": {"a": 4.043, "c": 8.526}, "sites": [["La", "2c", 0.25, 0.25, 0.3462], ["Ru", "2a", 0.75, 0.25, 0], ["Ge", "2c", 0.25, 0.25, 0.8464], ["N", "2c", 0.25, 0.25, 0.6221]], "relaxed_in": "r²SCAN", "starting_structure": "a calculated one from the Alexandria database"}, "values": {"sites": {"Ru": {"isomer_shift_mm_per_s": -0.36, "quadrupole_coupling_mm_per_s": 0.63, "Vzz_1e21_V_per_m2": 8.09, "asymmetry": 0, "Vzz_axis": "along c"}}}, "ground_state": {"method": "r²SCAN", "program": "dft", "energy_above_hull_meV_per_atom": 1, "magnetic_order": "none"}, "notes_on_the_results": {"notes": ["By Löwdin's projections, Ru's d orbitals hold 7.49 electrons, and dxy + dx²−y² − (dxz + dyz)/2 − dz² is −0.07, with z along the axis of Vzz. These counts move charge from anions to cations, so they compare only between sites with like neighbours, and to about 0.03 electron. A positive imbalance makes Vzz more positive, but uneven p orbitals, which aren't counted, often outweigh it."]}, "run_times": {"this_property": ["r²SCAN single point with electric field gradients (8 atoms, 2,744 k-points): 16 s on 16 vCPUs (AMD EPYC).", "r²SCAN single point with electric field gradients (8 atoms, 1,280 k-points): 25 s on 4 vCPUs (AMD EPYC).", "r²SCAN single point (8 atoms, 576 k-points): 22 s on 4 vCPUs (AMD EPYC).", "Together these used 7.4 vCPU-minutes."]}}